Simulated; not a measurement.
{"formula": "In6WO12", "space_group": "R-3", "property": "core-level shift in X-ray photoemission", "of": {"line": "In 3d", "reference": "indium, in space group 139"}, "method": {"name": "r²SCAN without spin–orbit coupling, with a core electron taken out of one atom in a supercell of 57 atoms, and the valence electrons relaxed (ΔSCF). Our own script subtracts the reference crystal's result", "program": "VASP 6.6.1, with our DFT code and pydefect 0.10.1 for a charged supercell's images", "known_error": "In our tests on 16 lines of oxides with a gap, 11 shifts were 0.4 to 1.5 eV above the measured ones, by 1.1 on average, and the others, which were Ti's and those of the narrow-gap Bi₂O₂Se, were up to 0.8 below them."}, "notes": ["The hole leaves the supercell charged. The screening part includes a correction of +0.48 eV for its periodic images, with the electrons' permittivity of 4.6 to 4.9 that our DFT code gives in r²SCAN.", "Counted from the valence band's top, as the known error's measurements of such crystals are too, a shift tells as much of that top as of the atom's charge. Counted from the Fermi level, as most spectra are, the line would lie higher by up to that top's real distance from the conduction band. The top is r²SCAN's, whose error differs between kinds of state, so a small shift between two crystals with unlike tops may be the functional's.", "A positive shift is a higher binding energy than the reference's. The initial-state part is from the level's depth in the ground state, and the screening part is positive where the hole is screened less well than in the reference. Satellites, vibrations and surfaces are left out.", "The level's depth is from the crystal's own cell, and the screening part from two runs of the supercell with the same settings, with the hole and without. There the hole's atom is a species of its own, and the others may have softer PAW files.", "The reference was calculated at its measured structure.", "The remaining notes are on the crystal's structure and ground state.", "The gap in r²SCAN is typically 20 to 30% too narrow, by our tests."], "structure": {"cell": {"a": 9.517, "c": 8.951}, "sites": [["In", "18f", 0.0331, 0.2492, 0.6442], ["W", "3a", 0, 0, 0], ["O", "18f", 0.0167, 0.1766, 0.8813], ["O", "18f", 0.0193, 0.2186, 0.3945]], "relaxed_in": "r²SCAN", "starting_structure": "a measured one from the Crystallography Open Database"}, "values": {"binding_energy_from_the_valence_band_top_eV": 442.39, "binding_energy_shift_eV": -1.51, "initial_state_part_eV": -3.14, "screening_part_eV": 1.63, "counted_from": "the valence band's top", "reference_counted_from": "the Fermi level"}, "ground_state": {"method": "r²SCAN", "program": "our DFT code", "energy_above_hull_meV_per_atom": 7, "magnetic_order": "none"}, "run_times": {"this_property": ["Our DFT code, r²SCAN DFPT permittivity and Born charges with their ground state (19 atoms, 100 k-points, 100-point k-mesh for the density and further k-points of its own for the field's response): 53 s on 16 vCPUs (Intel Xeon).", "pydefect, image-charge correction: 2 s on 4 vCPUs (AMD EPYC).", "Its runs, timed or not, include those on its reference."]}}